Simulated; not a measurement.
{"material": "amorphous La₇₄Al₁₅Zr₆Hf₅ oxide", "nominal_atomic_percent": {"Al": 5.87, "Hf": 1.96, "La": 28.96, "O": 60.86, "Zr": 2.35}, "how_its_cells_were_made": "The learned potential PET-MAD-S 1.6 cooled 6 melts of about 99 atoms (starting temperature 3500 to 4400 K) at 76 to 97 K/ps, with its pressure corrected to DFT's, to 45% of their starting temperature, and then to 300 K in a few ps. VASP, in r²SCAN+rVV10 without spin, then relaxed each glass's atoms and volume at 0 K. Springs kept the hot anions from pairing. So fast a quench leaves more disorder than a real glass has, and the composition may really crystallise or unmix.", "cell": "Number 4 of 6. One cell's values scatter about the glass's.", "atoms_in_the_cell": {"Al": 6, "Hf": 2, "La": 30, "O": 62, "Zr": 2}, "structure": {"method": "A learned potential's quench, last relaxed in r²SCAN+rVV10 by our DFT code.", "cubic_cell_side_angstrom": 11.686, "positions_angstrom": {"Al": [[1.93, 1.67, 8.19], [2.64, 10.79, 7.52], [8.18, 1.24, 7.99], [5.58, 8.1, 10.04], [9.31, 5.26, 10.16], [9.57, 1.08, 5.02]], "Hf": [[2.79, 10.97, 2.14], [0.52, 6.26, 5.47]], "La": [[6.21, 9.62, 7.36], [9.74, 7.95, 8.77], [6.81, 5.19, 0.87], [10.12, 0.19, 2.04], [6.83, 3.19, 4.29], [6.61, 5.7, 8.12], [10.41, 4.23, 3.04], [0.81, 10.46, 4.81], [1.29, 2.34, 4.89], [3.84, 8.01, 5.05], [4.75, 8.27, 1.37], [1.16, 2.18, 0.56], [10.95, 11.56, 8.22], [4.47, 0.69, 5.23], [5.5, 1.42, 1.1], [9.3, 7.83, 1.51], [4.05, 4.53, 6.06], [7.11, 6.63, 4.36], [6.91, 10.35, 3.34], [0.41, 6.15, 11.41], [3.15, 4.56, 2.54], [5.25, 1.96, 8.64], [1.28, 7.81, 2.38], [7.81, 10.88, 10.82], [9.39, 4.06, 6.7], [0.33, 10.01, 11.15], [9.51, 2.35, 11.02], [2.04, 7.86, 8.38], [3.83, 10.89, 10.42], [0.9, 4.44, 8.3]], "O": [[8.72, 8.54, 3.82], [0.3, 7.87, 9.81], [2.1, 4.15, 11.65], [10.88, 4.44, 10.18], [11.28, 0.55, 11.42], [10.09, 6.14, 4.96], [8.05, 4.76, 2.8], [6.98, 11.67, 8.02], [2.65, 9.7, 0.45], [4.25, 11.42, 7.66], [0.1, 4.27, 5.9], [5.92, 1.23, 3.45], [7.4, 4.87, 6.01], [0.7, 10.77, 2.22], [2.51, 3.05, 7.27], [9.17, 2.79, 4.69], [8.64, 0.07, 3.97], [1.76, 10.35, 9.01], [10.68, 9.96, 6.37], [7.66, 2.88, 8.14], [8.29, 8.11, 6.63], [11.4, 7.21, 7.07], [8.8, 10.09, 1.18], [1.12, 3.29, 2.76], [11.2, 6.01, 1.92], [4.9, 10.76, 1.91], [5.77, 9.43, 11.15], [0.17, 8.15, 4.47], [5.55, 8.18, 3.59], [2.48, 9.46, 6.4], [4.33, 8.73, 8.96], [11.2, 0.79, 4.43], [5.27, 5.04, 3.83], [2.14, 6.05, 6.78], [0.29, 2.14, 8.62], [2.99, 1.37, 9.53], [7.03, 7.9, 9.09], [2.14, 6.2, 4.1], [2.29, 5.86, 9.67], [6.99, 7.3, 1.53], [9.53, 6.76, 10.99], [2.54, 0.28, 3.96], [3.09, 0.9, 0.92], [3.38, 3.08, 4.45], [1.63, 0.42, 6.89], [10.46, 2.51, 1.46], [9.11, 0.8, 9.41], [11.45, 8.36, 0.79], [5.36, 6.83, 6.41], [7.96, 1.04, 0.61], [2.97, 6.55, 1.13], [4.82, 3.91, 0.67], [5.63, 10.3, 5.28], [5.4, 2.56, 6.29], [4.77, 4.33, 9.15], [8.96, 5.6, 8.48], [9.44, 1.12, 6.77], [2.88, 9.22, 3.29], [9.95, 9.99, 9.72], [5.68, 0.64, 10.63], [5.17, 6.6, 10.91], [8.09, 4.28, 10.9]], "Zr": [[3.78, 5.04, 10.8], [9.88, 8.26, 5.45]]}}, "density": {"method": "The volume that VASP's r²SCAN+rVV10 gave after the learned potential's quench.", "known_error": "It was 4% from the measured density (root mean square) in 45 oxide glasses and dense films.", "g_per_cm3": 6.1}, "thermal_conductivity": {"method": "Calculated by the harmonic theory of Allen and Feldman, in r²SCAN+rVV10 without spin, by our plane-wave PAW DFT code. That relaxed the cell's atoms again at its volume, to 0.003 eV/Å, and found its force constants by perturbation theory, at 500 eV and Γ. They were interpolated to 4×4×4 wavevectors, with the long-ranged forces of the Born charges. A mode's diffusivity sums its couplings to the others by the heat flux, and we gave that sum's delta function a Gaussian's standard deviation of 0.83 meV, which is four spacings of the lower half of the modes. The modes have Bose–Einstein statistics, and the structure is frozen at every temperature. Anharmonicity, the long free paths of sound waves, any electrons' heat and a film's interfaces are left out.", "known_error": "It usually reads low, and it failed its check on films. For about 55 bulk oxide glasses at room temperature, it gave a median 0.8 of the measured value, and 0.65 to 1.1 for eight in ten. About a quarter of those were measured as diffusivities, which we multiplied by our own heat capacities. For 19 oxide and nitride films the median was 0.8 too, but that range was 0.5 to 1.6, and it predicted the changes between one laboratory's films no better than assuming none. In–Zn and In–Ga–Zn oxides read 0.45 to 0.75, and no oxide of Hf or Zr could be checked. Other temperatures are nearly unchecked, and the cold values can be much lower still, as Si₃N₄'s was at 100 K.", "cautions": ["Some of these results are doubtful; see the notes after them."], "at_300_k_w_per_m_k": 0.772, "along_x_y_and_z_at_300_k_w_per_m_k": [0.761, 0.777, 0.776], "by_temperature_w_per_m_k": {"100 K": 0.447, "150 K": 0.585, "200 K": 0.674, "250 K": 0.733, "300 K": 0.772, "400 K": 0.817, "500 K": 0.842, "600 K": 0.856}, "notes_on_the_results": {"cautions": ["In this cell, some interpolated modes away from Γ are imaginary, and are left out."]}}, "dielectric_response": {"method": "Perturbation theory in r²SCAN+rVV10 by our DFT code, on a shifted 2×2×2 mesh, with the ions' part from the harmonic modes at Γ. One soft mode can dominate that part in a cell.", "known_error": "These weren't themselves checked against measurements. In 356 oxide cells both constants were a median 2% above those of a method in VASP, whose static constant erred by about 25% against measured oxides. That one was 1.6 to 1.8 times too high for five of nine films with much La or Zr, and only 0.4 to 0.6 of the four highest measured constants, those of Nb₂O₅, SrTa₂O₆, LaLuO₃ and a bismuth borate.", "electronic_dielectric_constant": 4.16, "static_dielectric_constant": 29.6, "mean_born_charges_e": {"Al": 2.59, "Hf": 4.67, "La": 4.09, "O": -2.54, "Zr": 4.9}}, "run_times": ["r²SCAN+rVV10 relaxation, perturbation theory with a field and Allen–Feldman sums in our DFT code (102 atoms): 777 s on 16 vCPUs (AMD EPYC)."]}